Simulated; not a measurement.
{"formula": "Sc6PdGa2", "space_group": "Immm", "property": "a calculation that gave no result", "of": {"calculation": "magnetocrystalline anisotropy", "settings": {"functional": "r2SCAN", "self-consistent": false}}, "method": {"name": "magnetocrystalline anisotropy, for the crystal as relaxed in r²SCAN", "program": "dft"}, "caution": "The crystal's structure or ground state is in some doubt; see the notes after the results.", "structure": {"cell": {"a": 8.794, "b": 9.023, "c": 9.504}, "sites": [["Sc", "8l", 0, 0.2919, 0.3268], ["Sc", "8m", 0.1921, 0, 0.257], ["Sc", "8n", 0.1792, 0.2691, 0], ["Pd", "2a", 0, 0, 0], ["Pd", "2c", 0.5, 0.5, 0], ["Ga", "4e", 0.3443, 0, 0], ["Ga", "4j", 0.5, 0, 0.3728]], "relaxed_in": "r²SCAN", "starting_structure": "a calculated one from the Alexandria database"}, "ground_state": {"method": "r²SCAN", "program": "dft", "energy_above_hull_meV_per_atom": 54, "magnetic_order": "ferromagnetic"}, "notes_on_the_results": {"notes": ["The anisotropy is not settled, since the spins' response to spin–orbit coupling could not be solved.", "The remaining notes are on the crystal's structure and ground state.", "DFT often gives a metal weak moments that the real one lacks, so this one's may not be real."]}, "run_times": {"this_calculation": ["r²SCAN single point with force-theorem magnetic anisotropy, stopped by an error (18 atoms, 108 k-points, spin-polarised): 90 s on 16 vCPUs (Intel Xeon)."]}}